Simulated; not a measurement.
{"formula": "Sc3Co2Pt", "space_group": "P4/mmm", "property": "plasma frequency and Fermi velocity", "method": {"name": "r²SCAN", "program": "The DFT code and BoltzTraP2 26.3.1", "known_error": "In our tests on 28 metals, its plasma frequencies missed the measured ones by 13% in the median and were mostly too high, most of all in the magnets Fe and FeSn, at 1.7 and 2.6 times the measured."}, "notes": ["BoltzTraP2 interpolated the bands from 198 irreducible k-points. The sums over the Fermi surface are at 300 K, without spin–orbit coupling. The plasma frequency is Drude's, unscreened. All electrons are taken to have one mean free path λ, which isn't calculated. Correlations that make electrons heavier are left out.", "These are the figures of the magnetic order that is given, and can change much with that order.", "The remaining notes are on the crystal's structure and ground state.", "r²SCAN puts the magnetic metals Cr, Fe and Co too low in energy beside many of their compounds, so one that has been made can seem unstable, most of all where that element is among its competing phases.", "r²SCAN can give a metal moments that are too large, or that the real one lacks, and can choose the wrong order."], "structure": {"cell": {"a": 3.201, "c": 9.543}, "sites": [["Sc", "1a", 0, 0, 0], ["Sc", "2g", 0, 0, 0.3236], ["Co", "2h", 0.5, 0.5, 0.1668], ["Pt", "1d", 0.5, 0.5, 0.5]], "relaxed_in": "r²SCAN", "starting_structure": "a calculated one from the Alexandria database"}, "values": {"plasma_frequency_eV": 5.15, "rms_fermi_velocity_1e5_m_per_s": 7.12, "resistivity_times_mean_free_path_1e-16_ohm_m2": 13.9, "lowest_plasma_frequency_eV": 4.57, "highest_plasma_frequency_eV": 5.41, "resistivity_times_mean_free_path_along_best_axis_1e-16_ohm_m2": 12.6, "resistivity_times_mean_free_path_along_worst_axis_1e-16_ohm_m2": 17.3, "spin_polarisation_of_current_percent": 51}, "ground_state": {"method": "r²SCAN", "program": "dft", "energy_above_hull_meV_per_atom": 13, "magnetic_order": "ferromagnetic"}, "notes_on_the_results": {"notes": ["The plasma frequency is 5.41 eV in the ab plane and 4.57 along c, with a root mean square of 5.15.", "The resistivity times λ is 12.6 × 10⁻¹⁶ Ω m² in the ab plane and 17.3 along c, with a harmonic mean of 13.9.", "The mean plasma frequency is 4.47 eV for the majority spin and 2.55 eV for the minority spin, which add in squares. In these sums the two spins have 0.25 and 0.08 states per eV and atom, with root-mean-square velocities of 7.06 and 7.30 × 10⁵ m/s. With one relaxation time, the current's spin polarisation is 51%, in favour of the majority spin."]}, "run_times": {"this_property": ["r²SCAN single point with band energies (6 atoms, 968 k-points, bands at 84 k-points, spin-polarised): 26 s on 4 vCPUs (AMD EPYC).", "r²SCAN single point with band energies, 2 runs (6 atoms, 968 k-points, spin-polarised): 10 s (bands at 198 k-points) and 16 s (bands at 320 k-points) on 16 vCPUs (AMD EPYC).", "BoltzTraP2, band interpolation and Boltzmann transport, 2 runs (6 atoms): 24 s (11 bands, 84 irreducible k-points) and 25 s (10 bands, 198 irreducible k-points) on 4 vCPUs (Intel Xeon).", "Together these used 12 vCPU-minutes."]}}